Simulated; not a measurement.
{"formula": "MgAg7Zn4", "space_group": "P-1", "property": "relaxed structure and formation energy", "method": {"name": "r²SCAN", "program": "dft", "known_error": "On alloys and other crystals with few anions or none in our tests, it missed measured formation enthalpies by 0.05 eV per atom and volumes by 1.5% on average. Its competing phases and elements may have used any of our builds. Put on one zero, their energies agreed within 0.13 meV per atom in nine of ten, but about one magnetic run in fifty ended in another state."}, "notes": ["A learned potential took the relaxation's first steps, and DFT finished it. No distortion of lower symmetry was looked for, except any that an order of spins or orbitals brings, so the crystal may be unstable against one.", "The hull is built from a list of measured and predicted phases of these elements, in the same method. Most of those were relaxed by a learned potential and then loosely by DFT, which in a few left the potential's cell as it was.", "In our tests the cohesive energies of 22 transition metals missed by 0.4 eV per atom on average, and a compound carries its elements' errors in proportion.", "The states at the Fermi level are averaged over about 0.1 eV.", "A label such as Ag1 counts that element's sites, in the structure's order.", "The formation energy is relative to hcp Mg, fcc Ag and hcp Zn.", "Our list of phases has no other structure of this formula, so none was compared."], "values": {"formation_energy_eV_per_atom": -0.055, "energy_above_hull_meV_per_atom": 21, "cohesive_energy_eV_per_atom": 2.36, "band_gap_eV": 0.0, "states_at_fermi_level_per_eV_per_atom": 0.24, "unenhanced_sommerfeld_coefficient_mJ_per_K2_per_mol_of_atoms": 0.57, "density_g_per_cm3": 8.86, "volume_Å3_per_atom": 16.25, "magnetic_order": "none", "dimensions_of_bonding": 3, "is_polar": false, "nearest_neighbours_Å": {"Ag–Zn": 2.71, "Mg–Ag": 2.78}, "neighbours": {"Mg": "10 Ag at 2.78 to 2.94 Å and 2 Zn at 2.93 Å [cuboctahedron]", "Ag1": "4 Zn (2 at 2.71 and 2 at 2.84 Å), 2 Mg at 2.78 Å and 6 Ag (2 at 2.89, 2 at 2.90 and 2 at 2.93 Å) [cuboctahedron]", "Ag2 and Ag3": "6 Zn at 2.72 to 3.04 Å, 5 Ag at 2.80 to 2.93 Å and 1 Mg at 2.86 to 2.88 Å [cuboctahedron]", "Ag4": "3 Zn (1 at 2.71, 1 at 2.79 and 1 at 2.87 Å), 7 Ag at 2.77 to 2.92 Å and 2 Mg at 2.86 and 2.94 Å [cuboctahedron]", "Zn1": "9 Ag at 2.71 to 3.04 Å and 3 Zn (1 at 2.82, 1 at 2.94 and 1 at 2.96 Å) [cuboctahedron]", "Zn2": "8 Ag at 2.71 to 3.03 Å, 3 Zn (1 at 2.82, 1 at 2.85 and 1 at 2.94 Å) and 1 Mg at 2.93 Å [cuboctahedron]"}, "lowest_mixture_of_other_formulas": [{"formula": "Ag6Zn7", "space_group": "R-3m", "share_of_atoms": 0.542, "formation_energy_eV_per_atom": -0.052, "structure_is_from": "Alexandria"}, {"formula": "MgAg3", "space_group": "Cmcm", "share_of_atoms": 0.333, "formation_energy_eV_per_atom": -0.13, "structure_is_by_analogy": true}, {"formula": "Ag2Zn", "space_group": "P-62m", "share_of_atoms": 0.125, "formation_energy_eV_per_atom": -0.038, "structure_is_from": "Alexandria"}], "energy_above_that_mixture_meV_per_atom": 21}, "structure": {"cell": {"a": 5.09, "b": 5.551, "c": 7.389, "alpha": 77.44, "beta": 73.33, "gamma": 89.13}, "sites": [["Mg", "1a", 0, 0, 0], ["Ag", "1c", 0, 0.5, 0], ["Ag", "2i", 0.1741, 0.913, 0.3459], ["Ag", "2i", 0.3193, 0.3312, 0.6565], ["Ag", "2i", 0.494, 0.7494, 1.0009], ["Zn", "2i", 0.1648, 0.4199, 0.325], ["Zn", "2i", 0.348, 0.825, 0.6683]], "relaxed_in": "r²SCAN", "before_relaxation": {"source": "a calculated one from the Alexandria database", "space_group": "P-1", "cell": {"a": 5.168, "b": 5.621, "c": 7.471, "alpha": 76.52, "beta": 73.53, "gamma": 88.57}, "sites": [["Mg", "1a", 0, 0, 0], ["Ag", "1c", 0, 0.5, 0], ["Ag", "2i", 0.1701, 0.9136, 0.3444], ["Ag", "2i", 0.3204, 0.3309, 0.6581], ["Ag", "2i", 0.4935, 0.7501, 0.9997], ["Zn", "2i", 0.1684, 0.4211, 0.3248], ["Zn", "2i", 0.3455, 0.8255, 0.6675]]}}, "notes_on_the_results": {"notes": ["The relaxed crystal is itself among the listed phases, one from Alexandria.", "No lower state came from starting with parallel spins."]}, "run_times": {"relaxation_and_ground_state": ["The learned potential PET-MAD, first guess at the structure, which DFT may not use (12 atoms): 11 s on 4 vCPUs (Intel Xeon).", "r²SCAN single point (12 atoms, 48 k-points, spin-polarised): 12 s on 4 vCPUs (AMD EPYC).", "r²SCAN single point, 4 runs (12 atoms): from 10 s (200 k-points, light settings) to 21 s (480 k-points) on 16 vCPUs (AMD EPYC), summing to 65 s.", "r²SCAN relaxation, 2 runs (12 atoms): 36 s (216 k-points, 8 steps) and 47 s (480 k-points, 5 steps) on 16 vCPUs (AMD EPYC).", "r²SCAN single point with band energies (12 atoms, 240 k-points, bands at 562 k-points): 35 s on 16 vCPUs (AMD EPYC).", "Together these used 50 vCPU-minutes."]}}